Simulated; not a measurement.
{"formula": "Y2BeAlBO7", "space_group": "P2_1", "property": "orbital make-up of the electronic states", "method": {"name": "r²SCAN, with Löwdin's projections of the states", "program": "our DFT code", "known_error": "In our tests on 61 crystals, our DFT code and VASP agreed within 0.05 eV on a centre and 1 point on a share nine times in ten, but another choice of orbitals often changes a share by 10 to 60% of itself, and typically moves a centre by 0.1 eV, or by 0.3 for an early metal's d and 0.7 for a metal's p."}, "notes": ["Our DFT code projects the states on free atoms' orbitals, made orthogonal by Löwdin's method, and our own script averages over energy, so counts and shares are approximate.", "A shell's centre is the mean energy of the middle 80% of its filled states, over all its element's atoms, and its marks are the means around their 10% and 90% points. Its count includes its share of the bonds, so a formally empty shell has one too.", "What a shell has below the lowest energy that is counted, as in the 2s bands of N, O and F, is left out, so its count can be short.", "Energies are from the valence-band top, and states are counted down to −12 eV. A shell may have gaps between its marks, so its centre is a mean and needn't be a level. Weight in a distant band can pull a mark far out, and the centre too.", "The shares of the highest filled and the lowest empty state are means over any states that are degenerate with them. Those within 0.3 eV can differ, since a flatter band nearby can outweigh that state.", "The rest of the states lies in shells that aren't named, such as most elements' outer s, or in no orbital, as between the atoms. Most metals' empty p shells aren't projected on, so their neighbours' counts and shares take in part of that weight.", "The d shell of Y is wide enough to take in part of the neighbours' states, so its weight in the filled states can be too high.", "The remaining notes are on the crystal's structure and ground state.", "The gap in r²SCAN is typically 20 to 30% too narrow, by our tests."], "structure": {"cell": {"a": 4.706, "b": 7.311, "c": 7.325, "beta": 90.02}, "sites": [["Y", "2a", 0.0008, 0, 0.0954], ["Y", "2a", 0.0129, 0.3263, 0.4234], ["Be", "2a", 0.4475, 0.5298, 0.6134], ["Al", "2a", 0.4984, 0.6624, 0.2443], ["B", "2a", 0.4321, 0.8019, 0.8856], ["O", "2a", 0.2178, 0.0251, 0.3861], ["O", "2a", 0.2621, 0.3071, 0.1043], ["O", "2a", 0.2821, 0.3387, 0.6818], ["O", "2a", 0.2837, 0.5847, 0.4205], ["O", "2a", 0.2859, 0.7421, 0.0628], ["O", "2a", 0.292, 0.9825, 0.8409], ["O", "2a", 0.3191, 0.6775, 0.7507]], "relaxed_in": "r²SCAN", "starting_structure": "a calculated one from the Materials Project"}, "values": {"filled_shells": {"Y 4d": {"electrons_per_atom": 1.1, "centre_eV": -2.27, "lower_mark_eV": -4.9, "upper_mark_eV": -0.6}, "Al 3p": {"electrons_per_atom": 0.7, "centre_eV": -3.27, "lower_mark_eV": -5.5, "upper_mark_eV": -1.5}, "B 2p": {"electrons_per_atom": 1.0, "centre_eV": -4.67, "lower_mark_eV": -5.7, "upper_mark_eV": -2.8}, "O 2p": {"electrons_per_atom": 5.0, "centre_eV": -2.12, "lower_mark_eV": -5.1, "upper_mark_eV": -0.4}}, "shares_within_0.3_eV_of_the_valence_band_top_percent": {"O 2p": 95, "Y 4d": 3, "the rest": 2}, "shares_within_0.3_eV_of_the_conduction_band_bottom_percent": {"Y 4d": 73, "O 2p": 9, "the rest": 18}, "shares_of_the_highest_filled_state_percent": {"O 2p": 96, "Y 4d": 1, "the rest": 2}, "shares_of_the_lowest_empty_state_percent": {"Y 4d": 55, "O 2p": 8, "the rest": 37}}, "ground_state": {"method": "r²SCAN", "program": "our DFT code", "energy_above_hull_meV_per_atom": 0, "magnetic_order": "none"}, "run_times": {"this_property": ["Our DFT code, r²SCAN single point with density of states (24 atoms, 96 k-points, 768-point k-mesh for the density of states): 71 s on 16 vCPUs (AMD EPYC)."]}}